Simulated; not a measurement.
{"formula": "BaCrSeO6", "space_group": "C2", "property": "magnetic ground state among collinear orders", "method": {"name": "r²SCAN", "program": "dft", "known_error": "On insulators without a U in our tests, it told rightly whether a magnet has a net moment or is an antiferromagnet in 124 of 135, missed measured ordered moments by 0.4 μB on average, and gave an order to 9 of 22 that really have none. Its competing phases and elements may have used one too. Put on one zero, their energies agreed within 0.13 meV per atom in nine of ten, but about one magnetic run in fifty ended in another state."}, "notes": ["The moments are spins alone, and a site's is that within a sphere whose radius is about 0.4 of its atom's shortest bond.", "A label such as O3 counts that element's sites, in the structure's order."], "caution": "Some of these results are doubtful; see the notes after them.", "structure": {"cell": {"a": 5.05, "b": 8.49, "c": 5.776, "beta": 91.51}, "sites": [["Ba", "2a", 0, 0, 0], ["Cr", "2b", 0, 0.6727, 0.5], ["Se", "2b", 0, 0.3296, 0.5], ["O", "4c", 0.1106, 0.4887, 0.68], ["O", "4c", 0.183, 0.1935, 0.6797], ["O", "4c", 0.2078, 0.8007, 0.6839]], "relaxed_in": "r²SCAN", "starting_structure": "a calculated one from the Alexandria database"}, "values": {"magnetic_order": "antiferromagnetic", "kind_of_order_is_decided_in_this_method": true, "net_moment_μB_per_formula_unit": 0.0, "site_moments_μB": {"Cr": [1.6, -1.6], "O3": [0.05, -0.05]}, "list_of_orders": [{"order": "the ground state's order (spins opposed in half of the Cr–Cr pairs at 4.94 Å and all at 5.78 Å)", "energy_meV_per_magnetic_atom": -8.3}, {"order": "spins opposed in half of the Cr–Cr pairs at 4.94 Å and none at 5.78 Å", "energy_meV_per_magnetic_atom": -8.3}, {"order": "spins opposed in all of the Cr–Cr pairs at 4.94 Å and all at 5.78 Å", "energy_meV_per_magnetic_atom": -5.7}, {"order": "spins opposed in all of the Cr–Cr pairs at 4.94 Å and none at 5.78 Å", "energy_meV_per_magnetic_atom": -5.5}, {"order": "parallel spins", "energy_meV_per_magnetic_atom": 0}]}, "ground_state": {"method": "r²SCAN", "program": "dft", "energy_above_hull_meV_per_atom": 149}, "notes_on_the_results": {"notes": ["By their coarse meshes of k-points, the list's energies can be several meV off.", "Spins are opposed in half of the Cr–Cr pairs at 4.94 Å and in all at 5.05 Å. The spins form alternating (1 1 −1) layers, 3.5 Å apart.", "This is the lowest state found from seven collinear starts. The list's distances and energies, per Cr, are from rougher runs with fewer k-points, on the structure relaxed from parallel spins. With the two compared states relaxed and with the full k-points, this state lies 8.6 meV per Cr below parallel spins. The list leaves out further states, from +0.2 up.", "Without a U, the gap in r²SCAN of a compound with moments on an open d shell can be several times too narrow."]}}